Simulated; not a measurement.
{"material": "amorphous Ti₆₂Nb₂₄Lu₁₄ oxide", "nominal_atomic_percent": {"Lu": 4.59, "Nb": 7.87, "O": 67.21, "Ti": 20.33}, "how_its_cells_were_made": "The learned potential PET-MAD-S 1.6 cooled 6 melts of about 99 atoms (starting temperature 3100 to 3900 K) at 67 to 85 K/ps, with its pressure corrected to DFT's, to 45% of their starting temperature, and then to 300 K in a few ps. VASP, in r²SCAN+rVV10 without spin, then relaxed each glass's atoms and volume at 0 K. Springs kept the hot anions from pairing. So fast a quench leaves more disorder than a real glass has, and the composition may really crystallise or unmix.", "cell": "Number 3 of 5. One cell's values scatter about the glass's.", "atoms_in_the_cell": {"Lu": 4, "Nb": 8, "O": 66, "Ti": 20}, "structure": {"method": "A learned potential's quench, last relaxed in r²SCAN+rVV10 by our DFT code.", "cubic_cell_side_angstrom": 10.464, "positions_angstrom": {"Lu": [[2.77, 2.45, 1.51], [9.7, 8.09, 0.57], [5.74, 3.97, 6.75], [9.9, 0.3, 2.71]], "Nb": [[7.01, 2.81, 2.71], [0.86, 5.08, 10.2], [8.94, 0.04, 9.09], [3.32, 5.99, 6.63], [2.33, 9.2, 5.09], [7.8, 7.21, 3.14], [7.72, 0.99, 5.84], [2.54, 9.64, 1.86]], "O": [[6.64, 7.7, 7.26], [1.55, 4.34, 1.55], [4.13, 3.87, 0.7], [6.16, 1.89, 0.85], [5.22, 8.66, 9.64], [3.6, 7.74, 5.71], [6.08, 0.33, 5.07], [10.19, 2.76, 4.21], [1.49, 2.73, 6.62], [10.4, 9.37, 9.1], [6.88, 0.35, 9.49], [3.86, 8.7, 3.52], [2.48, 8.36, 8.82], [5.0, 6.21, 0.29], [9.9, 1.59, 8.77], [8.07, 8.41, 9.23], [6.63, 4.27, 1.38], [7.99, 3.2, 9.75], [1.5, 6.57, 6.98], [8.85, 6.53, 4.5], [8.8, 8.69, 2.7], [3.22, 0.32, 5.57], [2.07, 3.38, 9.69], [6.93, 0.73, 2.82], [8.06, 5.6, 9.04], [0.11, 6.76, 9.39], [6.96, 2.31, 7.63], [9.09, 2.51, 6.47], [3.58, 5.99, 2.89], [5.96, 9.26, 1.7], [7.83, 4.7, 6.64], [2.51, 2.65, 3.84], [4.98, 10.13, 7.47], [5.74, 4.21, 8.97], [0.43, 4.96, 3.58], [0.72, 9.45, 1.39], [8.15, 6.58, 1.32], [2.55, 5.86, 9.96], [8.28, 4.26, 3.29], [4.97, 5.69, 5.52], [10.39, 4.12, 8.66], [1.14, 9.12, 6.47], [4.1, 0.59, 2.99], [0.7, 1.94, 1.88], [8.92, 0.31, 4.73], [7.22, 2.71, 4.8], [10.32, 4.75, 5.95], [4.52, 1.97, 8.86], [2.93, 0.48, 0.7], [8.73, 2.17, 2.07], [1.26, 7.34, 4.22], [2.19, 0.92, 8.26], [9.66, 4.48, 0.78], [8.06, 10.26, 7.36], [3.55, 4.24, 7.54], [4.24, 6.4, 8.31], [4.52, 2.34, 6.1], [8.75, 10.31, 0.61], [5.13, 3.02, 3.29], [2.43, 4.99, 5.23], [0.68, 6.65, 1.37], [1.49, 10.08, 3.63], [6.06, 6.13, 3.04], [3.1, 8.08, 1.04], [6.33, 8.22, 4.17], [9.62, 7.41, 6.86]], "Ti": [[6.88, 0.16, 1.0], [3.81, 7.57, 9.86], [3.95, 4.61, 9.35], [5.58, 9.89, 3.46], [0.91, 8.04, 8.1], [1.62, 6.04, 2.74], [6.2, 2.35, 9.42], [8.66, 3.57, 8.0], [7.95, 4.92, 0.25], [4.93, 5.22, 1.71], [0.08, 6.5, 5.47], [8.17, 7.09, 7.95], [10.24, 3.44, 2.37], [1.16, 2.38, 8.37], [1.28, 3.58, 5.07], [6.26, 9.2, 8.31], [4.76, 7.03, 4.14], [4.05, 1.87, 4.37], [3.82, 1.04, 7.39], [8.78, 3.92, 5.08]]}}, "density": {"method": "The volume that VASP's r²SCAN+rVV10 gave after the learned potential's quench.", "known_error": "It was 4% from the measured density (root mean square) in 45 oxide glasses and dense films.", "g_per_cm3": 5.01}, "thermal_conductivity": {"method": "Calculated by the harmonic theory of Allen and Feldman, in r²SCAN+rVV10 without spin, by our plane-wave PAW DFT code. That relaxed the cell's atoms again at its volume, to 0.003 eV/Å, and found its force constants by perturbation theory, at 500 eV and Γ. They were interpolated to 4×4×4 wavevectors, with the long-ranged forces of the Born charges. A mode's diffusivity sums its couplings to the others by the heat flux, and we gave that sum's delta function a Gaussian's standard deviation of 1.2 meV, which is four spacings of the lower half of the modes. The modes have Bose–Einstein statistics, and the structure is frozen at every temperature. Anharmonicity, the long free paths of sound waves, any electrons' heat and a film's interfaces are left out.", "known_error": "It usually reads low, and it failed its check on films. For about 55 bulk oxide glasses at room temperature, it gave a median 0.8 of the measured value, and 0.65 to 1.1 for eight in ten. About a quarter of those were measured as diffusivities, which we multiplied by our own heat capacities. For 19 oxide and nitride films the median was 0.8 too, but that range was 0.5 to 1.6, and it predicted the changes between one laboratory's films no better than assuming none. In–Zn and In–Ga–Zn oxides read 0.45 to 0.75, and no oxide of Hf or Zr could be checked. Other temperatures are nearly unchecked, and the cold values can be much lower still, as Si₃N₄'s was at 100 K.", "at_300_k_w_per_m_k": 0.983, "along_x_y_and_z_at_300_k_w_per_m_k": [0.976, 0.89, 1.08], "by_temperature_w_per_m_k": {"100 K": 0.438, "150 K": 0.643, "200 K": 0.795, "250 K": 0.905, "300 K": 0.983, "400 K": 1.08, "500 K": 1.14, "600 K": 1.17}}, "dielectric_response": {"method": "Perturbation theory in r²SCAN+rVV10 by our DFT code, on a shifted 2×2×2 mesh, with the ions' part from the harmonic modes at Γ. One soft mode can dominate that part in a cell.", "known_error": "These weren't themselves checked against measurements. In 356 oxide cells both constants were a median 2% above those of a method in VASP, whose static constant erred by about 25% against measured oxides. That one was 1.6 to 1.8 times too high for five of nine films with much La or Zr, and only 0.4 to 0.6 of the four highest measured constants, those of Nb₂O₅, SrTa₂O₆, LaLuO₃ and a bismuth borate.", "electronic_dielectric_constant": 5.34, "static_dielectric_constant": 30.6, "mean_born_charges_e": {"Lu": 4.15, "Nb": 6.22, "O": -2.59, "Ti": 5.24}}, "notes_on_the_results": {"remarks": ["One melt gave no relaxation. The relaxation stalled."]}, "run_times": ["r²SCAN+rVV10 relaxation, perturbation theory with a field and Allen–Feldman sums in our DFT code (98 atoms): 515 s on 16 vCPUs (AMD EPYC)."]}